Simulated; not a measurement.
{"film": "amorphous In–Ga–Zn oxide (In:Ga:Zn = 2:3:1)", "defect": "an oxygen vacancy", "series": "Oxygen vacancies in amorphous In–Ga–Zn oxide (In:Ga:Zn = 2:3:1), from site to site", "method": "Plane-wave PAW DFT in our DFT code, at the one k-point (¼, ¼, ¼) and at the film's own fixed lattice. r²SCAN found the structures, with the middle of a smooth cutoff at 330 eV in the searches and then at 540 eV. HSE06, DD-PBE0 and HISS are single points at those structures, at 510 eV. DD-PBE0 has 1/ε∞ = 0.282 of exact exchange, by the film's calculated ε∞, and HISS is a double range-separated hybrid. An even number of electrons was relaxed without spin, and then tested for a lower magnetic state in r²SCAN, but in the hybrids only at saddles with a narrow gap. \"HSE06, relaxed\" is no single point, but has each structure converged again in HSE06. At each charge DFT relaxed starting structures about the site, and for a full shell that stayed there a learned potential proposed more. The lowest form at the site was taken, which needn't be the lowest in the cell. Where hops were searched, it then settled, step by step, into any lower minimum that it reaches with its electrons kept, either over less than 0.2 eV or, if that minimum is no hop away, by a way no higher than its lowest hop. Values are for the settled form unless they say otherwise. A vacancy lies at that O site of the perfect film which is left over when all O are matched to those by the least movement, so it can move while trapped electrons stay on some of the same metals. An ionised one often settles at another site, and its main level then includes that move. Annealing, which wasn't done, would let an ionised one find lower sites and the glass close up further about it, and so raise its levels. A formation energy has the Fermi level at the conduction edge, counts O from ½O₂ and H from ½H₂ at rest, and has Kumagai and Oba's correction for a charge's images. A level (q/q′) is the Fermi level at which those charges tie. Levels are counted from the same method's conduction edge in the perfect cell, with its atoms at rest, so a negative one is in the gap and a positive one in the band. That edge is at Γ, from a 2×2×2 mesh. Electrons that spread over more than a quarter of the atoms are the band's, and give no value. Atoms' shares and charges, lengths and harmonic wavenumbers are r²SCAN's. A free energy adds the ideal gas and three modes for each atom that comes or goes, and no other change in the film's vibrations or edges. To see whether the glass itself had relaxed, each full shell's form was undone, with any missing O put back in the best of up to 25 holes. A form one hop away wasn't, and may include such a gain. It's the end of one of the lowest few hops, and others may end lower. In, Ga and Zn count as bonded to O within 2.65, 2.35 and 2.5 Å, and to H within 2.45, 2.2 and 2.25. A bond to O is broken or made if it passes that by 0.15 Å on both sides. Coordinates are in Å from the O, the vacant site, the H or the middle of two H.", "film's_making": "The film is modelled by 8 cubic, periodic and stoichiometric cells of 174 atoms, with no surface and no hydrogen of their own. A learned potential cooled each from a melt, at 10 K/ps from 1,900 to 700 K, at no pressure. r²SCAN relaxed the cells to zero pressure, though a cube keeps a shear stress of about 1 GPa, and aged them: it put a vacancy (neutral, and +2) or a proton at each O, or a hydride beside each metal atom, relaxed, undid that and relaxed again, and kept any form that was over 0.04 eV lower with no O–O or metal–metal bond. A wider search can still find lower ones. A sputtered or ALD film isn't made so, and its structure may differ.", "known_errors": "At 34 sites r²SCAN's search was repeated with twice the effort and another seed. Of their 60 forms, 49 kept their energy within 0.05 eV. Seven came out lower, by up to 0.4 eV (about 30% of r²SCAN's gap), and four higher, by up to 0.75. Forms in five compositions were relaxed again in cells eight times as large, in r²SCAN at the lower cutoff and with no new search. Some bare vacancies then gave their electrons to the band, and fell by 0.4 to 1.5 eV (30% of r²SCAN's gap or more), so the small cell can hold forms that a film wouldn't. They were all three neutral ones whose filled level lay within 0.3 eV of the conduction edge, three of 13 from there to 0.7, and seven of nine at +1 within 0.6, but none of 13 deeper forms. With electrons kept at the defect, 39 levels moved by 0.05 eV (root mean square; 4% of that gap), and 81 formation energies by 0.06, but 20 others, in which more than five atoms move over 0.5 Å, by 0.18 (15%). At the same structures, 16 r²SCAN levels differed in VASP by 0.04 eV, and 40 formation energies by 0.07 (root mean squares; 3 and 5% of the gap). From each method's conduction edge, 29 levels lay on average 0.57 eV higher in r²SCAN than in the RPA with G₀W₀'s edge, and 0.40 higher in HSE06 (19 and 14% of G₀W₀'s gap). DD-PBE0's and HISS's differed from the RPA's by 2 and 5% of it (root mean squares), though their gaps are 17% wider. Where the ionised vacancy barely stays at its site, how far it settles depends on the search. ", "lab_check": "We found no measured thermodynamic level or formation energy of this defect in an amorphous film, so those and their trends with composition are unchecked. In crystalline ZnO, each method makes the vacancy deep, with no stable +1 charge, as is observed. Its filled level's depth there was 32% (1.0 eV) less than its absorption peak's energy in HSE06, which misses our bar of 0.8 eV, and 9 to 11% less in DD-PBE0 and HISS. With no bar set, 53 neutral vacancies' filled levels in amorphous InGaZnO₄ were compared with the mean optical depths of states in two sorts of transistor, which were put down to vacancies only by comparison with DFT. On average HSE06's were 17 and 31% too shallow, DD-PBE0's 36 and 13% too deep, and HISS's within 15%. HSE06's gap of amorphous InGaZnO₄ is 21% under measured ones, and DD-PBE0's and HISS's are 8 to 9% over.", "cell": {"atoms": "In24 Ga36 Zn12 O102", "side_Å": 13.04, "film's_density_g/cm³": 5.81}, "site": "cell 4, site 163 (In2GaZn), an O that was chosen at random, apart from its cell's others", "that_O_in_the_perfect_film": {"its_metals_(and_how_many_O_each_has)": "Ga at 1.89 Å (4 O), In at 2.03 Å (5 O), Zn at 2.07 Å (5 O), In at 2.24 Å (5 O)", "Bader_charge_e": -1.3, "electron's_potential_energy_over_the_mean_at_O_eV": -0.21, "atoms_within_3.5_Å_xyz": "O 0.00 0.00 0.00; Ga -1.89 -0.09 -0.04; In 1.17 0.98 1.34; Zn 0.85 0.93 -1.64; In 0.36 -2.07 -0.79; O -1.73 -1.73 -0.81; O 1.98 -0.87 -1.69; O 1.14 2.52 -0.48; O -2.24 1.52 -0.86; O 1.83 -2.05 0.73; O -2.52 -0.57 1.68; O -0.49 0.56 -3.00; O -1.22 2.06 1.99; O 1.19 -0.26 3.03; O 3.22 0.89 0.61"}, "cell's_gap_eV": {"r²SCAN": 1.7, "HSE06": 2.83, "DD-PBE0": 3.84, "HISS": 3.78, "HSE06, relaxed": 2.9}, "calculated_static_permittivity_in_the_correction": 12.9, "charges": [{"charge": "+2", "starting_structures": "28", "film's_change": {"furthest_move": "O by 1.05 Å", "move_over_0.5_Å": "7 O, 1 Zn, 3 Ga and 1 In", "bonds_broken": "2 In–O, 1 Ga–O and 1 Zn–O", "bonds_made": "2 In–O, 1 Ga–O and 2 Zn–O"}, "atoms_within_3.5_Å_xyz": "O 1.14 -0.25 -1.50; In 1.41 0.88 1.10; Zn -0.14 1.25 -1.57; O -1.88 1.28 -0.55; In 0.28 -2.13 -1.06; O -1.71 -1.63 -0.77; Ga -2.63 -0.30 0.03; O 1.16 2.42 -0.33; O 1.88 -2.02 0.34; O 1.18 -0.39 2.66; O -2.59 -0.67 1.83; O -1.28 2.10 2.15", "formation_energy_eV": {"r²SCAN": 3.6, "HSE06": 3.86, "DD-PBE0": 4.75, "HISS": 4.83, "HSE06, relaxed": 3.96}, "of_which_the_images'_correction_in_r²SCAN_eV": 0.38, "a_lower_form_one_hop_away": {"hop": "the vacancy moves", "barrier_in_r²SCAN_eV": 0.23, "formation_energy_eV": {"r²SCAN": 3.05, "HSE06": 3.21, "DD-PBE0": 4.07, "HISS": 4.06, "HSE06, relaxed": 3.3}}}, {"charge": "+1", "starting_structures": "5, of which 1 gave electrons to the conduction band", "trapped_electrons": {"of_the_highest_filled_level": "In with 5 O has 31% (and gains 0.47 e), Zn with 4 O has 6% (and gains 0.08 e)", "closest_of_those_metals": "In–Zn at 3.01 Å, against 3.00 in the perfect film"}, "film's_change": {"furthest_move": "Ga by 0.75 Å", "move_over_0.5_Å": "1 Ga", "bonds_made": "1 Ga–O"}, "trapped_electrons'_Kohn–Sham_level_eV": {"r²SCAN": -0.59, "HSE06": -1.11, "DD-PBE0": -1.99, "HISS": -1.61, "HSE06, relaxed": -1.23}, "formation_energy_eV": {"r²SCAN": 3.55, "HSE06": 3.61, "DD-PBE0": 4.11, "HISS": 4.37, "HSE06, relaxed": 3.65}, "of_which_the_images'_correction_in_r²SCAN_eV": 0.11}, {"charge": "0", "starting_structures": "35", "trapped_electrons": {"of_the_highest_filled_level": "In with 3 O has 24% (and gains 0.77 e), Zn with 3 O has 17% (and gains 0.36 e)", "closest_of_those_metals": "In–Zn at 2.54 Å, against 3.00 in the perfect film"}, "film's_change": {"furthest_move": "Zn by 1.04 Å", "move_over_0.5_Å": "1 Zn and 1 Ga", "bonds_broken": "1 In–O and 2 Zn–O", "bonds_made": "1 Ga–O and 1 Zn–O"}, "atoms_within_3.5_Å_xyz": "Zn 0.02 1.01 -1.00; In 1.15 0.62 1.25; In 0.34 -2.06 -0.92; O -1.69 -1.49 -0.77; O -2.00 1.45 -0.59; Ga -2.69 -0.18 0.00; O 1.73 -1.97 0.74; O 2.04 -1.06 -1.69; O -0.48 0.68 -2.88; O 1.11 2.68 -0.84; O -2.64 -0.63 1.80; O 1.20 -0.34 3.11; O 3.29 0.87 0.56; O -1.44 2.24 2.24", "trapped_electrons'_Kohn–Sham_level_eV": {"r²SCAN": -0.88, "HSE06": -1.51, "DD-PBE0": -2.41, "HISS": -2.06, "HSE06, relaxed": -1.54}, "formation_energy_eV": {"r²SCAN": 3.3, "HSE06": 3.01, "DD-PBE0": 3.06, "HISS": 3.29, "HSE06, relaxed": 3.03}}], "level_(+2/0)_from_the_conduction_edge_eV": {"r²SCAN": -0.15, "HSE06": -0.42, "DD-PBE0": -0.84, "HISS": -0.77, "HSE06, relaxed": -0.47}, "that_level_with_the_lower_forms_one_hop_away_eV": {"r²SCAN": 0.12, "HSE06": -0.1, "DD-PBE0": -0.5, "HISS": -0.38, "HSE06, relaxed": -0.14}, "stable_charge_at_the_conduction_edge,_before_any_hop": {"r²SCAN": "0", "HSE06": "0", "DD-PBE0": "0", "HISS": "0", "HSE06, relaxed": "0"}, "those_methods_agree_on_it": true, "levels_with_every_charge_at_the_chosen_site_eV": {"(+2/+1)": {"r²SCAN": -0.06, "HSE06": -0.25, "DD-PBE0": -0.64, "HISS": -0.46, "HSE06, relaxed": -0.3}, "(+1/0)": {"r²SCAN": -0.25, "HSE06": -0.59, "DD-PBE0": -1.04, "HISS": -1.08, "HSE06, relaxed": -0.63}}, "correlation_energy_U_there,_the_second_electron's_level_less_the_first's_eV": {"r²SCAN": -0.19, "HSE06": -0.35, "DD-PBE0": -0.4, "HISS": -0.63, "HSE06, relaxed": -0.33}, "notes": ["At charge +1, in r²SCAN, the highest filled level lies over the conduction edge or within 0.6 eV of it, so in a larger cell the band may take its electrons.", "In r²SCAN, the other charge is the stable one after that hop."], "note_on_the_runs": "A run of rough relaxations has up to four, with the time of all and the steps of the longest.", "run_times": ["rough r²SCAN relaxations of a search, in our DFT code, 24 runs (173 to 174 atoms): 85 to 435 s each on 8 vCPUs (AMD EPYC).", "relaxations with a learned potential, and not DFT, 2 runs (173 atoms): 7 s each on one shared H100.", "r²SCAN relaxation and single point, in our DFT code, 4 runs (173 to 174 atoms): 217 to 752 s each on 8 vCPUs (AMD EPYC, Intel Xeon).", "single points in HSE06, DD-PBE0, HISS, with the search for lower states, in our DFT code, 3 runs (173 atoms): 49 to 99 s each on one H100.", "HSE06 relaxation and single point, in our DFT code, 3 runs (173 atoms): 26 to 50 s each on one H100.", "rough r²SCAN relaxations of a search, in our DFT code, 5 runs (173 atoms): 165 to 321 s each on 4 vCPUs (AMD EPYC, Intel Xeon).", "the molecule O₂ in each method, in our DFT code (2 atoms): 42 s on one H200.", "r²SCAN force constants by finite differences, in our DFT code (174 atoms): 811 s on 8 vCPUs (Intel Xeon).", "rough r²SCAN relaxations of a search, in our DFT code (174 atoms): 9 s on one H200.", "r²SCAN relaxation and single point, in our DFT code (174 atoms): 19 s on one H200.", "single points in HSE06, DD-PBE0, HISS, with the search for lower states, in our DFT code (174 atoms): 41 s on one H200.", "HSE06 relaxation and single point, in our DFT code (174 atoms): 30 s on one H200.", "single points in r²SCAN, HSE06, DD-PBE0, HISS, with the search for lower states, in our DFT code (174 atoms): 136 s on one H200.", "single points in HSE06, with the search for lower states, in our DFT code (174 atoms): 39 s on one H200."]}